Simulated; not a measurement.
{"property": "migration barrier of a dopant or an impurity", "host": "GeO2", "host_structure": "rutile", "guest": "F", "defect": "interstitial F", "charge": 1, "unpaired_electrons": 0, "choice_of_charge": "A rough first look in r²SCAN tried the charges +1 and −1. This one was taken as the lowest of those over part of the gap. It needn't be the stable one at a given Fermi level.", "definition": "The highest point of the lowest path that was found on which the guest can travel without end in at least one direction, counted from the defect's lowest form (a form is a relaxed local minimum), at a fixed charge and spin. As for diffusion in equilibrium, the path needn't pass through that form, though a guest that starts there has to get out of it first. The guest may take a host atom's site while that atom stays beside it (within 3.3 Å for the lowest form, unless the path has a lower one, and about 4.7 Å on the way, or 0.3 Å more in the larger cell). It leaves out the energy to form the defect, and any trapping at others.", "method": "Plane-wave PAW DFT in our DFT code, on the host's r²SCAN lattice, with the supercell fixed and all atoms free. Forms were relaxed from many starts and joined by climbing-image elastic bands, in r²SCAN at 420 eV, in 96 sites with one mean-value k-point. The search then went on from its low forms and hops in 288 sites with one mean-value k-point. In all it took 129 relaxations and 117 bands in r²SCAN. r²SCAN's barrier is from single points on the deciding structures, at 520 eV with 2×2×2 k-points. HSE06's adds to each of those the change from r²SCAN to HSE06 in the 96-site cell, where both relaxed the forms and the bands. HSE06 had no search of its own. The barrier has no spin polarisation. Single points at 420 eV, with the searches' k-points, then tested the lowest form and the highest saddle against r²SCAN's triplet and, if that lay under 2.5 eV above, against a start with opposite spins. Warnings about magnetism can come from those. A charged cell has a uniform background, and no correction, which would nearly cancel in a barrier. There is no zero-point, thermal, spin–orbit or added dispersion term.", "known_errors": "Against measured barriers of interstitials, r²SCAN missed 13 in covalent semiconductors, mostly silicon, by 0.11 eV on average (at worst 0.75 too low); 5 of H, Li and He in TiO₂, SnO₂ and In₂O₃ by 0.42 eV on average (at worst 1.15 too low); and 10 loosely measured ones, most in nitrides, by 0.43 eV on average (at worst 1.15 too low). HSE06 did about as well. None was of a halogen or in HfO₂, ZrO₂ or Al₂O₃, and a measured barrier can include trapping or be along a harder direction. The search can miss a lower form or path. A second one, with other random starts and twice the effort, moved 3 of 97 barriers by over 0.1 eV. VASP, on the same structures, came within 0.02 eV of 18 r²SCAN barriers of closed-shell defects in hosts with a gap, on average, and 0.11 at worst.", "migration_barrier_eV": {"r2SCAN": 1.63, "HSE06": 1.88}, "r2SCAN_barrier_is_for_travel": "along [1 -1 0]", "directions": {"about": "These are r²SCAN's as relaxed, and those by extent count from form A. Directions and planes are in the conventional cell, and stand for their equivalents, which together may span more dimensions than one path does. All but the lowest had a lighter search, and so are upper bounds.", "r2SCAN_barriers_by_extent_of_travel_eV": {"along [1 -1 0]": 1.63, "in all three dimensions": 1.85}, "if_it_never_rests_on_a_host_site": {"r2SCAN_barrier_eV": 0.44, "from_a_form_whose_r2SCAN_energy_is_eV": 1.41, "which_is": "F between the sites. Nearest to the guest are 1 O at 1.49 Å and 1 O at 1.99 Å."}}, "path": {"about": "Structures and energies here are r²SCAN's as relaxed, before the final single points, and energies count from form A. A letter stands for all of a form's copies by symmetry, and a hop may be taken either way. Up to five of the lowest forms are listed, with those on the path. Other atoms than those named may lie well off their sites.", "forms": {"A": {"r2SCAN_energy_eV": 0.0, "is": "F 0.4 Å from a site of O, with a displaced O atom 2.2 Å from it. Nearest to the guest are 2 Ge at 1.94 to 2.01 Å, 1 O at 2.20 Å and 1 Ge at 2.25 Å."}, "B": {"r2SCAN_energy_eV": 0.02, "is": "F 0.3 Å from a site of O, with a displaced O atom 2.1 Å from it. Nearest to the guest are 2 Ge at 1.85 to 2.05 Å, 1 O at 2.08 Å and 1 Ge at 2.25 Å."}, "C": {"r2SCAN_energy_eV": 0.08, "is": "F on a site of O, with a displaced O atom 2.4 Å from it. Nearest to the guest are 1 Ge at 1.88 Å and 2 Ge at 2.11 to 2.22 Å."}, "D": {"r2SCAN_energy_eV": 0.13, "is": "F on a site of O, with a displaced O atom 2.4 Å from it. Nearest to the guest are 2 Ge at 1.95 to 2.02 Å, 1 Ge at 2.22 Å and 1 O at 2.35 Å."}, "E": {"r2SCAN_energy_eV": 0.41, "is": "F on a site of O, with a displaced O atom 2.4 Å from it. Nearest to the guest are 3 Ge at 2.02 to 2.14 Å and 2 O at 2.39 to 2.40 Å."}, "F": {"r2SCAN_energy_eV": 1.41, "is": "F between the sites. Nearest to the guest are 1 O at 1.49 Å and 1 O at 1.99 Å."}}, "hops": [{"hop": 1, "between": ["F", "A"], "largest_moves": "O by 1.6 Å and F by 0.9 Å", "r2SCAN_energies_along_it_eV": [1.41, 1.46, 1.63, 1.08, 0.23, 0.0], "is_the_highest": true}, {"hop": 2, "between": ["F", "A"], "largest_moves": "O by 1.7 Å and F by 1.6 Å", "r2SCAN_energies_along_it_eV": [1.41, 1.41, 1.63, 1.11, 0.21, 0.0]}, {"hop": 3, "between": ["A", "C"], "largest_moves": "O by 1.3 Å", "r2SCAN_energies_along_it_eV": [0.0, 0.23, 0.85, 0.31, 0.08]}, {"hop": 4, "between": ["C", "C"], "largest_moves": "O by 1.2 Å", "r2SCAN_energies_along_it_eV": [0.08, 0.31, 0.56, 0.31, 0.08]}], "a_sequence_of_hops_that_repeats": [1, 2, 3, 4, 3], "at_the_highest_saddle": "Nearest to the guest are 1 O at 1.54 Å and 1 Ge at 2.01 Å."}, "r2SCAN_as_relaxed_by_sites_in_the_supercell_eV": {"96": 1.6, "288": 1.63, "96, for the larger cell's form and saddle": 1.6}, "structures": {"about": "The cells are the host's r²SCAN ones. The atoms are those within 4.5 Å of the guest, in Å from it, as r²SCAN relaxed them. The saddle needn't lie beside the lowest form.", "space_group": "P4_2/mnm (136)", "conventional_cell_ang": [[4.41, 0.0, 0.0], [0.0, 4.41, 0.0], [0.0, 0.0, 2.87]], "supercell_ang": [[8.821, 8.821, 8.609], [8.821, -8.821, -8.609], [-8.821, 8.821, -8.609]], "lowest_form": ["F 0.00 0.00 0.00", "Ge 1.25 0.75 -1.28", "Ge -1.16 -1.63 0.19", "O 1.55 -0.74 1.38", "Ge 1.07 0.93 1.75", "O -0.14 2.08 -1.24", "O -1.95 -0.72 -1.24", "O 1.98 1.54 0.23", "O -1.88 -0.65 1.62", "O -0.15 -2.34 -1.20", "O -0.24 2.10 1.63", "O 0.35 -0.15 -2.65", "O -2.37 1.56 0.19", "O -0.22 -2.38 1.62", "O 2.55 -0.66 -1.19", "Ge -1.06 2.95 0.17", "O 0.16 -0.02 3.17", "Ge -1.02 -1.51 -2.66", "O 2.92 -0.61 1.63", "Ge -3.24 0.69 -1.24", "Ge -1.03 -1.49 3.08", "O 2.12 -2.88 0.21", "Ge -3.24 0.71 1.64", "O 2.07 1.55 -2.69", "O -2.42 -2.92 0.20", "O -2.35 1.54 -2.66", "Ge 3.55 -1.60 0.16", "O 2.06 1.54 3.11", "Ge -1.00 2.89 -2.67", "Ge 1.21 -3.71 -1.22", "O -4.09 -0.16 0.21", "O -2.37 1.55 3.08", "Ge 1.21 -3.71 1.63", "O 0.33 4.25 0.21", "Ge 1.19 0.68 -4.11", "O -1.88 3.77 -1.25", "O 2.05 -2.84 -2.66", "Ge -1.07 2.95 3.11", "Ge 3.41 2.90 0.21"], "highest_saddle": ["F 0.00 0.00 0.00", "O -1.30 0.55 -0.60", "Ge 0.81 1.82 -0.30", "O 1.63 0.91 1.18", "Ge -1.80 -0.70 1.22", "O -0.36 -1.98 1.15", "O 1.48 0.82 -1.72", "O 1.93 -1.44 -0.27", "O -0.30 -1.92 -1.71", "Ge -1.73 -0.73 -1.84", "O -0.80 0.24 2.53", "O -0.25 2.43 1.09", "Ge 0.57 -2.81 -0.28", "O -2.50 -1.50 -0.29", "O -0.20 2.52 -1.71", "Ge 0.60 1.62 2.57", "Ge 2.83 -0.58 1.15", "O -0.80 0.25 -3.17", "O -3.03 0.72 1.16", "Ge 2.81 -0.59 -1.72", "O 1.91 -1.42 2.56", "O -3.05 0.72 -1.72", "Ge 0.58 1.62 -3.16", "O 3.67 0.26 -0.30", "O 2.03 3.09 -0.29", "Ge 0.57 -2.79 2.58", "O -2.49 2.95 -0.29", "O 1.91 -1.43 -3.15", "O -2.54 -1.48 2.65", "O 1.42 -3.64 1.15", "Ge -3.89 1.62 -0.28", "O -0.79 -4.15 -0.29", "Ge 0.58 -2.79 -3.16", "O 1.42 -3.63 -1.72", "Ge -1.64 3.82 1.13", "O 1.43 0.76 4.00", "O -2.53 -1.49 -3.23", "Ge -1.62 -0.57 4.03", "O 1.93 3.02 2.57", "O -0.28 -1.93 4.01"]}, "warnings_in_any_run_including_those_set_aside": {"cutoff_below_recommended": "The cutoff of 420 eV is below the recommended 500 eV.", "neb_end_point": "The last end point is at least 0.382 eV higher than another geometry on the same side of the energy maximum, so the barrier from this end point is underestimated.", "lost_moment": "An atom or the cell lost its initial magnetic moment."}, "run_times": ["a first look at one charge, with several r²SCAN relaxations side by side, in our DFT code (97 atoms): 171 s on 16 vCPUs (AMD EPYC).", "a stretch of the search, which is many r²SCAN relaxations and elastic bands, in our DFT code, 5 runs (97 to 289 atoms): 2,516 to 7,481 s each on 16 vCPUs (AMD EPYC).", "r²SCAN single point, in our DFT code, 2 runs (97 atoms): 15 to 25 s each on 16 vCPUs (AMD EPYC).", "r²SCAN single point, at the higher cutoff and on the finer mesh, in our DFT code, 5 runs (289 atoms): 319 to 376 s each on 16 vCPUs (AMD EPYC).", "relaxations in r²SCAN and then in HSE06, in our DFT code, 3 runs (97 atoms): 93 to 115 s each on 16 vCPUs (AMD EPYC).", "elastic bands in r²SCAN and then in HSE06, with their ends' relaxations, in our DFT code, 2 runs (97 atoms): 450 to 457 s each on 16 vCPUs (AMD EPYC).", "HSE06 single point, in our DFT code (97 atoms): 80 s on 16 vCPUs (AMD EPYC).", "r²SCAN single points that test a closed shell against spin-polarised states, in our DFT code (289 atoms): 703 s on 16 vCPUs (AMD EPYC).", "r²SCAN and HSE06 single points that test a closed shell against spin-polarised states, in our DFT code, 2 runs (97 atoms): 208 to 212 s each on 16 vCPUs (AMD EPYC)."]}